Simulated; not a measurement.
{"film": "amorphous In–Ga oxide (In:Ga = 2:1)", "defect": "an oxygen vacancy", "method": "Plane-wave PAW DFT in VASP 6.6.1, with the potentials In_d, Ga_d_GW, Zn, O and H, at 450 eV, in a periodic amorphous cell of about 72 metal atoms, made self-consistent at the one k-point (¼, ¼, ¼). Each run begins with a rough one in PBEsol, which in a charged cell gives a BRMIX warning, as it starts from neutral atoms. Every run is a single point at a structure that r²SCAN relaxed in our DFT code, in a cell that a learned potential had quenched. A defect's structure is a minimum from a search about one site. It needn't be the lowest there, nor its charge the stable one. The cell has one defect for about 100 O, and a uniform background cancels any charge. Its O are matched to the perfect film's by the least movement, which also names any vacant site, and a distance from the defect is from the nearest of that site and its H. r²SCAN and LAK are meta-GGAs, and HSE06 is a screened hybrid. A quadrupole coupling, as NMR sees it, is C_Q = eQV_zz/h, where V_zz is the largest principal value in size of the electric field gradient at the nucleus, with the atoms at rest and no spin. η is that tensor's asymmetry, from 0 to 1, and near 1 the sign of C_Q means little. Q is 2.85783 for ²H, −25.58 for ¹⁷O, 772 for ¹¹⁵In, 107 for ⁷¹Ga and 122 for ⁶⁷Zn, in mb (Pyykkö, Mol. Phys. 116, 1328, 2018), the last good to 8%. The cores are frozen, so their polarisation is left out. The atoms described are any H, any hydroxyl's O, the nearest metal to any H on metal and, where electrons are trapped, the nearby metal or pair of metals whose spheres gain most s electrons in r²SCAN. Beside an H, those must also match the metals that hold the electrons in our DFT code. If that leaves no O or no metal, the most changed one is added, which is that within 4 Å whose 1s level the defect moves most, up or down. In, Ga and Zn count as bonded to O within 2.65, 2.35 and 2.5 Å, and to H within 2.45, 2.2 and 2.25, and H to O within 1.3.", "film's_making": "The film is modelled by 8 cubic, periodic and stoichiometric cells of 180 atoms, with no surface and no hydrogen of their own. A learned potential cooled each from a melt, at 10 K/ps from 1,900 to 700 K, at no pressure. r²SCAN relaxed the cells to zero pressure, though a cube keeps a shear stress of about 1 GPa, and aged them: it put a vacancy (neutral, and +2) or a proton at each O, or a hydride beside each metal atom, relaxed, undid that and relaxed again, and kept any form that was over 0.04 eV lower with no O–O or metal–metal bond. A wider search can still find lower ones. A sputtered or ALD film isn't made so, and its structure may differ.", "known_errors": "Against PySCF's r²SCAN with all electrons in 11 small molecules, the gradients at In, Ga and Zn were on average 10 to 12% too small with the usual potentials, and 2 to 4% with semicore ones, which free the next s and p shells. With either they were about 4% too small at O, and 3% too large at H. In four cells of amorphous InGaZnO₄, semicore potentials raised In's by 10%, Ga's by 9% and Zn's by 4%. No value here is corrected for that. In five defects' cells with the usual potentials, a cutoff of 600 eV or four k-points moved an element's in r²SCAN by under 1% on average. No larger cell was tried, and no second code has repeated a film.", "lab_check": "Against seven measured couplings of Zn, Ga and O in crystalline oxides and hydroxides, r²SCAN's median miss was 20%, which misses our bar of 15%, LAK's 20% and HSE06's 18%. r²SCAN's were 20 to 26% too small at three Ga, 43% at the one Zn, and up to 17% too large at three O. With semicore potentials, which we tried afterwards, its median miss was 18%. We found none at In or H, or in a film.", "series": "Quadrupole couplings: oxygen vacancies in amorphous In–Ga oxide (In:Ga = 2:1)", "cell": {"name": "cell 6, site 137", "atoms_with_no_defect": "In48 Ga24 O108", "side_Å": 13.28, "film's_density_g/cm³": 6.44}, "charge": "0", "metals_about_the_vacant_site_in_the_perfect_film": "In2Ga", "atoms_within_4_Å_of_the_defect_or_described_below,_by_their_numbers_in_this_cell,_xyz_in_Å": "the vacant site: 0.00 0.00 0.00; In 14: 0.00 1.53 0.60; Ga 55: 0.46 -1.18 1.12; In 28: 1.46 0.85 -2.04; O 161: 2.47 1.17 -0.28; O 123: 0.09 2.51 -1.36; O 149: 0.46 -2.82 0.25; O 156: -0.02 -0.22 -2.93; O 154: -0.71 -1.52 2.52; O 167: 2.24 -1.10 1.76; O 122: -2.11 2.24 0.27; O 100: 2.33 -1.37 -1.58; O 138: -0.19 1.65 2.70; In 47: -1.89 -0.97 -2.54; O 124: -2.57 1.07 -2.13; O 129: -3.13 -1.33 -0.89; In 31: 3.48 -0.72 0.11; In 6: -3.59 0.66 -0.32; In 1: 1.08 -3.07 -1.70; In 45: -1.81 0.13 3.28; O 98: -3.46 -0.11 1.73; O 126: 1.51 3.34 1.29", "nuclei": [{"nucleus": "¹⁷O of atom 161", "is": "the most changed O within 4 Å", "neighbours_(and_how_many_O_each_metal_has)": "In at 2.05 Å (6 O), In at 2.12 Å (6 O), In at 2.17 Å (6 O), In at 2.65 Å (5 O)", "from_the_defect_Å": 2.75, "in_the_perfect_film": "In at 2.05 Å (6 O), In at 2.08 Å (6 O), In at 2.15 Å (6 O)", "moved_from_there_Å": 0.12, "in_the_perfect_film_in_r²SCAN": {"C_Q_MHz": 4.71, "η": 0.78}, "C_Q_MHz": {"r²SCAN": -3.94, "LAK": -3.71, "HSE06": -4.18}, "η": {"r²SCAN": 0.61, "LAK": 0.58, "HSE06": 0.68}}, {"nucleus": "¹¹⁵In of atom 14", "is": "a metal with a share of the trapped electrons", "neighbours": "O at 2.12, 2.19, 2.26, 2.45 and 2.65 Å; nearest metal Ga at 2.79 Å", "from_the_defect_Å": 1.64, "in_the_perfect_film": "O at 2.07, 2.11, 2.13, 2.13 and 2.19 Å; nearest metal In at 3.09 Å", "moved_from_there_Å": 0.49, "s_electrons_gained_in_r²SCAN": 0.1, "in_the_perfect_film_in_r²SCAN": {"C_Q_MHz": -203, "η": 0.58}, "C_Q_MHz": {"r²SCAN": 263, "LAK": 268, "HSE06": 278}, "η": {"r²SCAN": 0.11, "LAK": 0.01, "HSE06": 0.06}}, {"nucleus": "⁷¹Ga of atom 55", "is": "a metal with a share of the trapped electrons", "neighbours": "O at 1.85, 1.87 and 1.89 Å; nearest metal In at 2.79 Å", "from_the_defect_Å": 1.69, "in_the_perfect_film": "O at 1.82, 1.84, 1.84 and 1.86 Å; nearest metal Ga at 3.24 Å", "moved_from_there_Å": 0.19, "s_electrons_gained_in_r²SCAN": 0.07, "in_the_perfect_film_in_r²SCAN": {"C_Q_MHz": 4.5, "η": 0.98}, "C_Q_MHz": {"r²SCAN": 10.2, "LAK": 10.3, "HSE06": 10.6}, "η": {"r²SCAN": 0.77, "LAK": 0.98, "HSE06": 0.79}}], "other_atoms_within_4_Å": {"columns": "the atom (and its neighbours), its distance from the defect in Å, C_Q in MHz in the perfect film in r²SCAN, the same here in r²SCAN, LAK and HSE06, and η here in r²SCAN", "rows": ["In 28 (6 O) 2.64 -368 -315 -315 -334 0.63", "O 123 (In4) 2.85 1.96 2.83 2.57 2.98 0.45", "O 149 (InGa2) 2.86 4.95 5.21 4.75 5.45 0.52", "O 156 (In3) 2.94 5.33 5.61 5.16 5.90 0.41", "O 154 (InGa2) 3.03 5.86 5.58 5.17 5.83 0.27", "O 167 (In2Ga) 3.06 4.69 4.80 4.40 5.01 0.67", "O 122 (In3Ga) 3.09 2.36 2.21 2.13 2.25 0.98", "O 100 (In3Ga) 3.13 1.96 2.34 2.18 2.42 0.65", "O 138 (In3Ga) 3.17 0.97 1.15 1.01 1.21 0.46", "In 47 (5 O) 3.31 -205 146 145 153 0.85", "O 124 (In4) 3.51 -1.80 -1.86 -1.73 -1.95 0.65", "O 129 (In4) 3.52 -2.81 -2.81 -2.56 -3.00 0.71", "In 31 (6 O) 3.56 42 54 53 58 0.59", "In 6 (6 O) 3.67 249 213 211 222 0.95", "In 1 (6 O) 3.67 415 423 420 443 0.66", "In 45 (6 O) 3.75 -205 -217 -215 -229 0.26", "O 98 (In4) 3.87 1.87 -2.02 -1.87 -2.14 0.88", "O 126 (In4) 3.88 3.31 3.53 3.33 3.67 0.59"]}, "run_times": ["r²SCAN ground state, with core levels and field gradients, in VASP, 2 runs (179 to 180 atoms): 545 to 816 s each on 16 vCPUs (AMD EPYC, Intel Xeon).", "LAK ground state, with core levels and field gradients, in VASP (179 atoms): 891 s on 16 vCPUs (AMD EPYC).", "HSE06 ground state, with core levels and field gradients, in VASP (179 atoms): 2,913 s on 16 vCPUs (AMD EPYC)."]}